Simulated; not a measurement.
{"material": "β-AlGaO₃/β-Ga₂O₃ on β-AlGaO₃(010)", "family": "junctions of β-Ga₂O₃'s alloys", "design": {"substrate": "beta-AlGaO3", "face": "010", "first": "beta-AlGaO3", "second": "beta-Ga2O3"}, "junction": "β-AlGaO₃/β-Ga₂O₃ on β-AlGaO₃(010)", "structure": "β-gallia", "substrate": "β-AlGaO₃", "face": "(010)", "method": {"program": "dft", "version": "0.2.0 for most permittivities and relaxations of superlattices", "settings": "PAW at 520 eV. Each layer is relaxed in r²SCAN as a strained bulk crystal. Its band edges are those of a dielectric-dependent hybrid, which is PBE0 with its share of exact exchange set once to the inverse of the layer's electronic permittivity in r²SCAN. r²SCAN adds the shifts from a finer k-mesh and from spin–orbit coupling. The potentials at the atoms of an r²SCAN superlattice line up the two layers, whose middles are held while the interfaces relax, and the barriers are the mean of its two interfaces'."}, "check_against_measurements": {"summary": "The barrier for electrons was compared with 10 measured junctions of β-(Al,Ga)₂O₃ on β-Ga₂O₃ (Bhuiyan et al., 2020, 2021 and 2023; Wakabayashi et al., 2018), each a valence offset from photoemission plus measured gaps, with up to 52% Al, which was rounded to eighths. Its mean error was 0.07 eV in a value and 0.12 eV in a change between two junctions, but nine of the ten come from one laboratory and are uncertain by 0.15 to 0.2 eV, and four are on (100), which isn't offered here since its calculated value depends by up to 0.2 eV on where the alloy's cell is cut. The barrier for holes, on which the type of alignment rests, failed its check, and the face's effect, alloys with In or more Al, other substrates and the gaps are unchecked.", "properties": {"barrier for electrons": {"bar": "met", "least_change_taken_as_resolved": "0.2 eV"}}, "failed": {"barrier for holes": "an error in a change of 0.133 eV, against a bar of 0.06 and 0.125 for predicting no change"}}, "warnings": "An alloy is one small ordered cell, the interfaces are undoped, and the atoms don't vibrate. Whether a layer could be grown, or would relax its strain, separate or take another structure, is untested.", "definitions": "The barrier for electrons is the second layer's conduction edge less the first's, and that for holes is the first's valence edge less the second's. Of the four methods, the last is the result, and the only one that the check against measurements speaks of. The substrate only sets the lattice in the plane. Strain is positive under tension, against a lattice that in an alloy is interpolated linearly between calculated ones.", "barriers_from_the_first_layer_into_the_second_eV": {"r²SCAN": {"electrons": -1.059, "holes": 0.262}, "HSE06": {"electrons": -1.017, "holes": 0.218}, "dielectric-dependent hybrid": {"electrons": -1.153, "holes": -0.018}, "that hybrid with spin–orbit coupling": {"electrons": -1.153, "holes": -0.018}}, "calculated_alignment": "between straddling and staggered, as one barrier is under 0.1 eV", "layers": [{"material": "β-AlGaO₃", "is_an_ordered_model_of_an_alloy": true, "strains_along_the_cell_vectors_in_the_plane_percent": [0.0, 0.0], "principal_strains_in_the_plane_percent": [-0.0, 0.0], "strain_along_the_growth_percent": -0.76, "mean_bonds_A": {"Al–O": 1.927, "Ga–O in tetrahedra": 1.84}, "electronic_permittivity_r2scan": 3.34, "share_of_exact_exchange": 0.3, "orbitals_of_the_edges_r2scan": {"valence": {"O 2p": 0.981, "Ga 4p": 0.007}, "conduction": {"O 2s": 0.31, "O 2p": 0.059, "Al 3s": 0.195, "Ga 4s": 0.426, "Ga 4p": 0.009}}, "gap_eV": {"r²SCAN": 3.986, "HSE06": 5.139, "dielectric-dependent hybrid": 6.405, "that hybrid with spin–orbit coupling": 6.405}, "structure_before_relaxing_A": {"symbols": ["O", "O", "O", "O", "O", "O", "O", "O", "O", "O", "O", "O", "Al", "Al", "Al", "Al", "Ga", "Ga", "Ga", "Ga"], "cell": [[5.714, 0.0, 0.0], [-2.896094, 11.677226, 0.0], [0.0, 0.0, 2.974]], "positions": [[0.150684, 1.926742, 0.0], [2.715958, 2.02016, 0.0], [0.032035, 5.791904, 0.0], [2.78587, 5.885322, 0.0], [0.101948, 9.657066, 0.0], [2.667221, 9.750483, 0.0], [4.233918, 0.046709, 1.487], [1.549995, 3.818453, 1.487], [4.115268, 3.911871, 1.487], [-1.297363, 7.765355, 1.487], [1.267911, 7.858773, 1.487], [-1.416012, 11.630517, 1.487], [2.935132, 3.970257, 0.0], [-0.117226, 7.706969, 0.0], [1.330821, 1.868356, 1.487], [1.487085, 9.80887, 1.487], [4.281982, 1.05095, 0.0], [-1.464076, 10.626275, 0.0], [-0.016029, 4.787663, 1.487], [2.833934, 6.889563, 1.487]]}, "structure_after_relaxing_A": {"symbols": ["O", "O", "O", "O", "O", "O", "O", "O", "O", "O", "O", "O", "Al", "Al", "Al", "Al", "Ga", "Ga", "Ga", "Ga"], "cell": [[5.714, 0.0, 0.0], [-2.896094, 11.677226, 0.0], [0.0, 0.0, 2.9515]], "positions": [[0.190541, 1.925384, -0.0], [2.701539, 2.04599, 0.0], [0.028913, 5.857295, -0.0], [2.788993, 5.81993, 0.0], [0.116366, 9.631236, -0.0], [2.627364, 9.751842, -0.0], [4.23704, -0.018682, 1.47575], [1.564414, 3.792623, 1.47575], [4.075411, 3.913229, 1.47575], [-1.257506, 7.763997, 1.47575], [1.253492, 7.884603, 1.47575], [-1.419134, 11.695908, 1.47575], [2.910021, 3.966906, -0.0], [-0.092116, 7.71032, 0.0], [1.355932, 1.871707, 1.47575], [1.461974, 9.805519, 1.47575], [4.291152, 1.06268, 0.0], [-1.473246, 10.614546, -0.0], [-0.025199, 4.775933, 1.47575], [2.843104, 6.901293, 1.47575]]}}, {"material": "β-Ga₂O₃", "is_an_ordered_model_of_an_alloy": false, "strains_along_the_cell_vectors_in_the_plane_percent": [-1.64, -1.82], "principal_strains_in_the_plane_percent": [-1.89, -1.61], "strain_along_the_growth_percent": 1.13, "mean_bonds_A": {"Ga–O": 1.986, "Ga–O in tetrahedra": 1.833}, "electronic_permittivity_r2scan": 3.74, "share_of_exact_exchange": 0.267, "orbitals_of_the_edges_r2scan": {"valence": {"O 2p": 0.985, "Ga 3d": 0.013}, "conduction": {"O 2s": 0.325, "O 2p": 0.012, "Ga 4s": 0.657, "Ga 4p": 0.005}}, "gap_eV": {"r²SCAN": 3.189, "HSE06": 4.34, "dielectric-dependent hybrid": 5.233, "that hybrid with spin–orbit coupling": 5.234}, "structure_before_relaxing_A": {"symbols": ["O", "O", "O", "O", "O", "O", "O", "O", "O", "O", "O", "O", "Ga", "Ga", "Ga", "Ga", "Ga", "Ga", "Ga", "Ga"], "cell": [[5.714, 0.0, 0.0], [-2.896094, 11.677226, 0.0], [0.0, 0.0, 3.071416]], "positions": [[0.150684, 1.926742, 0.0], [2.715958, 2.02016, 0.0], [0.032035, 5.791904, 0.0], [2.78587, 5.885322, 0.0], [0.101948, 9.657066, 0.0], [2.667221, 9.750483, 0.0], [4.233918, 0.046709, 1.535708], [1.549995, 3.818453, 1.535708], [4.115268, 3.911871, 1.535708], [-1.297363, 7.765355, 1.535708], [1.267911, 7.858773, 1.535708], [-1.416012, 11.630517, 1.535708], [2.935132, 3.970257, 0.0], [-0.117226, 7.706969, 0.0], [1.330821, 1.868356, 1.535708], [1.487085, 9.80887, 1.535708], [4.281982, 1.05095, 0.0], [-1.464076, 10.626275, 0.0], [-0.016029, 4.787663, 1.535708], [2.833934, 6.889563, 1.535708]]}, "structure_after_relaxing_A": {"symbols": ["O", "O", "O", "O", "O", "O", "O", "O", "O", "O", "O", "O", "Ga", "Ga", "Ga", "Ga", "Ga", "Ga", "Ga", "Ga"], "cell": [[5.714, 0.0, 0.0], [-2.896094, 11.677226, 0.0], [0.0, 0.0, 3.073483]], "positions": [[0.141374, 1.946877, -0.0], [2.70448, 2.01182, -0.0], [0.015856, 5.795228, -0.0], [2.802049, 5.881997, -0.0], [0.113426, 9.665405, -0.0], [2.676532, 9.730349, -0.0], [4.250096, 0.043385, 1.536741], [1.561473, 3.826792, 1.536741], [4.124579, 3.891736, 1.536741], [-1.306673, 7.78549, 1.536741], [1.256432, 7.850433, 1.536741], [-1.432191, 11.633841, 1.536741], [2.944127, 3.973445, -0.0], [-0.126221, 7.703781, -0.0], [1.321826, 1.865168, 1.536741], [1.49608, 9.812058, 1.536741], [4.277087, 1.045911, -0.0], [-1.459182, 10.631315, 0.0], [-0.011134, 4.792702, 1.536741], [2.82904, 6.884524, 1.536741]]}}], "superlattice": {"thicknesses_A": {"β-AlGaO₃": 10.3, "β-Ga₂O₃": 10.8}, "atoms_held": [2, 5, 9, 12, 16, 19, 22, 25, 29, 32, 36, 39, 44, 47, 50, 53, 58, 61, 64, 67, 71, 74, 78, 81, 85, 88, 93, 96, 100, 103, 107, 110, 113, 116, 121, 124, 127, 130, 135, 138], "structure_before_relaxing_A": {"symbols": ["O", "O", "O", "O", "O", "O", "O", "O", "O", "O", "O", "O", "O", "O", "O", "O", "O", "O", "O", "O", "O", "O", "O", "O", "O", "O", "O", "O", "O", "O", "O", "O", "O", "O", "O", "O", "O", "O", "O", "O", "O", "O", "Al", "Al", "Al", "Al", "Al", "Al", "Al", "Al", "Al", "Al", "Al", "Al", "Al", "Al", "Ga", "Ga", "Ga", "Ga", "Ga", "Ga", "Ga", "Ga", "Ga", "Ga", "Ga", "Ga", "Ga", "Ga", "O", "O", "O", "O", "O", "O", "O", "O", "O", "O", "O", "O", "O", "O", "O", "O", "O", "O", "O", "O", "O", "O", "O", "O", "O", "O", "O", "O", "O", "O", "O", "O", "O", "O", "O", "O", "O", "O", "O", "O", "O", "O", "Ga", "Ga", "Ga", "Ga", "Ga", "Ga", "Ga", "Ga", "Ga", "Ga", "Ga", "Ga", "Ga", "Ga", "Ga", "Ga", "Ga", "Ga", "Ga", "Ga", "Ga", "Ga", "Ga", "Ga", "Ga", "Ga", "Ga", "Ga"], "cell": [[5.714, 0.0, 0.0], [-2.896094, 11.677226, 0.0], [0.0, 0.0, 21.08744]], "positions": [[0.190541, 1.925384, 0.0], [0.190541, 1.925384, 2.9515], [0.190541, 1.925384, 5.903], [0.190541, 1.925384, 8.8545], [2.701539, 2.04599, 2.9515], [2.701539, 2.04599, 5.903], [2.701539, 2.04599, 8.8545], [0.028913, 5.857295, 0.0], [0.028913, 5.857295, 2.9515], [0.028913, 5.857295, 5.903], [0.028913, 5.857295, 8.8545], [2.788993, 5.81993, 2.9515], [2.788993, 5.81993, 5.903], [2.788993, 5.81993, 8.8545], [0.116366, 9.631236, 0.0], [0.116366, 9.631236, 2.9515], [0.116366, 9.631236, 5.903], [0.116366, 9.631236, 8.8545], [2.627364, 9.751842, 2.9515], [2.627364, 9.751842, 5.903], [2.627364, 9.751842, 8.8545], [1.340946, 11.658544, 1.47575], [1.340946, 11.658544, 4.42725], [1.340946, 11.658544, 7.37875], [1.564414, 3.792623, 1.47575], [1.564414, 3.792623, 4.42725], [1.564414, 3.792623, 7.37875], [1.564414, 3.792623, 10.33025], [4.075411, 3.913229, 1.47575], [4.075411, 3.913229, 4.42725], [4.075411, 3.913229, 7.37875], [-1.257506, 7.763997, 1.47575], [-1.257506, 7.763997, 4.42725], [-1.257506, 7.763997, 7.37875], [-1.257506, 7.763997, 10.33025], [1.253492, 7.884603, 1.47575], [1.253492, 7.884603, 4.42725], [1.253492, 7.884603, 7.37875], [1.47696, 0.018682, 1.47575], [1.47696, 0.018682, 4.42725], [1.47696, 0.018682, 7.37875], [1.47696, 0.018682, 10.33025], [2.910021, 3.966906, 0.0], [2.910021, 3.966906, 2.9515], [2.910021, 3.966906, 5.903], [2.910021, 3.966906, 8.8545], [-0.092116, 7.71032, 2.9515], [-0.092116, 7.71032, 5.903], [-0.092116, 7.71032, 8.8545], [1.355932, 1.871707, 1.47575], [1.355932, 1.871707, 4.42725], [1.355932, 1.871707, 7.37875], [1.461974, 9.805519, 1.47575], [1.461974, 9.805519, 4.42725], [1.461974, 9.805519, 7.37875], [1.461974, 9.805519, 10.33025], [4.291152, 1.06268, 0.0], [4.291152, 1.06268, 2.9515], [4.291152, 1.06268, 5.903], [4.291152, 1.06268, 8.8545], [-1.473246, 10.614546, 2.9515], [-1.473246, 10.614546, 5.903], [-1.473246, 10.614546, 8.8545], [-0.025199, 4.775933, 1.47575], [-0.025199, 4.775933, 4.42725], [-0.025199, 4.775933, 7.37875], [2.843104, 6.901293, 1.47575], [2.843104, 6.901293, 4.42725], [2.843104, 6.901293, 7.37875], [2.843104, 6.901293, 10.33025], [0.141374, 1.946877, 11.866992], [0.141374, 1.946877, 14.940475], [0.141374, 1.946877, 18.013958], [2.70448, 2.01182, 11.866992], [2.70448, 2.01182, 14.940475], [2.70448, 2.01182, 18.013958], [2.70448, 2.01182, 0.0], [0.015856, 5.795228, 11.866992], [0.015856, 5.795228, 14.940475], [0.015856, 5.795228, 18.013958], [2.802049, 5.881997, 11.866992], [2.802049, 5.881997, 14.940475], [2.802049, 5.881997, 18.013958], [2.802049, 5.881997, 0.0], [0.113426, 9.665405, 11.866992], [0.113426, 9.665405, 14.940475], [0.113426, 9.665405, 18.013958], [2.676532, 9.730349, 11.866992], [2.676532, 9.730349, 14.940475], [2.676532, 9.730349, 18.013958], [2.676532, 9.730349, 0.0], [4.250096, 0.043385, 10.33025], [4.250096, 0.043385, 13.403733], [4.250096, 0.043385, 16.477216], [4.250096, 0.043385, 19.550699], [1.561473, 3.826792, 13.403733], [1.561473, 3.826792, 16.477216], [1.561473, 3.826792, 19.550699], [4.124579, 3.891736, 10.33025], [4.124579, 3.891736, 13.403733], [4.124579, 3.891736, 16.477216], [4.124579, 3.891736, 19.550699], [-1.306673, 7.78549, 13.403733], [-1.306673, 7.78549, 16.477216], [-1.306673, 7.78549, 19.550699], [1.256432, 7.850433, 10.33025], [1.256432, 7.850433, 13.403733], [1.256432, 7.850433, 16.477216], [1.256432, 7.850433, 19.550699], [-1.432191, 11.633841, 13.403733], [-1.432191, 11.633841, 16.477216], [-1.432191, 11.633841, 19.550699], [2.944127, 3.973445, 11.866992], [2.944127, 3.973445, 14.940475], [2.944127, 3.973445, 18.013958], [-0.126221, 7.703781, 11.866992], [-0.126221, 7.703781, 14.940475], [-0.126221, 7.703781, 18.013958], [-0.126221, 7.703781, 0.0], [1.321826, 1.865168, 10.33025], [1.321826, 1.865168, 13.403733], [1.321826, 1.865168, 16.477216], [1.321826, 1.865168, 19.550699], [1.49608, 9.812058, 13.403733], [1.49608, 9.812058, 16.477216], [1.49608, 9.812058, 19.550699], [4.277087, 1.045911, 11.866992], [4.277087, 1.045911, 14.940475], [4.277087, 1.045911, 18.013958], [-1.459182, 10.631315, 11.866992], [-1.459182, 10.631315, 14.940475], [-1.459182, 10.631315, 18.013958], [-1.459182, 10.631315, 0.0], [-0.011134, 4.792702, 10.33025], [-0.011134, 4.792702, 13.403733], [-0.011134, 4.792702, 16.477216], [-0.011134, 4.792702, 19.550699], [2.82904, 6.884524, 13.403733], [2.82904, 6.884524, 16.477216], [2.82904, 6.884524, 19.550699]]}, "structure_after_relaxing_A": {"symbols": ["O", "O", "O", "O", "O", "O", "O", "O", "O", "O", "O", "O", "O", "O", "O", "O", "O", "O", "O", "O", "O", "O", "O", "O", "O", "O", "O", "O", "O", "O", "O", "O", "O", "O", "O", "O", "O", "O", "O", "O", "O", "O", "Al", "Al", "Al", "Al", "Al", "Al", "Al", "Al", "Al", "Al", "Al", "Al", "Al", "Al", "Ga", "Ga", "Ga", "Ga", "Ga", "Ga", "Ga", "Ga", "Ga", "Ga", "Ga", "Ga", "Ga", "Ga", "O", "O", "O", "O", "O", "O", "O", "O", "O", "O", "O", "O", "O", "O", "O", "O", "O", "O", "O", "O", "O", "O", "O", "O", "O", "O", "O", "O", "O", "O", "O", "O", "O", "O", "O", "O", "O", "O", "O", "O", "O", "O", "Ga", "Ga", "Ga", "Ga", "Ga", "Ga", "Ga", "Ga", "Ga", "Ga", "Ga", "Ga", "Ga", "Ga", "Ga", "Ga", "Ga", "Ga", "Ga", "Ga", "Ga", "Ga", "Ga", "Ga", "Ga", "Ga", "Ga", "Ga"], "cell": [[5.714, 0.0, 0.0], [-2.896094, 11.677226, 0.0], [0.0, 0.0, 21.08744]], "positions": [[0.169785, 1.929546, 0.02755], [0.191571, 1.923592, 2.950954], [0.190541, 1.925384, 5.903], [0.156834, 1.925119, 8.806791], [2.703722, 2.045068, 2.950951], [2.701539, 2.04599, 5.903], [2.7134, 2.048984, 8.816117], [0.023385, 5.802314, -0.040975], [0.026751, 5.848672, 2.941709], [0.028913, 5.857295, 5.903], [0.03364, 5.86398, 8.868346], [2.780197, 5.813143, 2.952464], [2.788993, 5.81993, 5.903], [2.791552, 5.821648, 8.87074], [0.120246, 9.669446, 0.018013], [0.116692, 9.635685, 2.954533], [0.116367, 9.631236, 5.903], [0.116538, 9.633017, 8.86049], [2.627203, 9.768842, 2.956494], [2.627364, 9.751842, 5.903], [2.615878, 9.761432, 8.86093], [1.343505, 11.660261, 1.459511], [1.340946, 11.658544, 4.42725], [1.33215, 11.651756, 7.377787], [1.564585, 3.794404, 1.46976], [1.564414, 3.792623, 4.42725], [1.564739, 3.797072, 7.375718], [1.568293, 3.830833, 10.312238], [4.063925, 3.922819, 1.469321], [4.075411, 3.913229, 4.42725], [4.07525, 3.930229, 7.373756], [-1.291213, 7.763732, 1.523459], [-1.257506, 7.763997, 4.42725], [-1.256476, 7.762205, 7.379297], [-1.278262, 7.768159, 10.302701], [1.265353, 7.887597, 1.514134], [1.253492, 7.884603, 4.42725], [1.255675, 7.883681, 7.3793], [1.481687, 0.025367, 1.461904], [1.47696, 0.018682, 4.42725], [1.474798, 0.010059, 7.388542], [1.471432, -0.036299, 10.371225], [2.909857, 3.966159, -0.014813], [2.908744, 3.966273, 2.952882], [2.910021, 3.966906, 5.903], [2.912827, 3.968643, 8.845196], [-0.088371, 7.706671, 2.961944], [-0.092116, 7.71032, 5.903], [-0.085864, 7.714374, 8.850781], [1.362183, 1.875761, 1.47947], [1.355932, 1.871707, 4.42725], [1.359676, 1.868058, 7.368307], [1.46478, 9.807256, 1.485055], [1.461974, 9.805519, 4.42725], [1.460697, 9.804886, 7.377369], [1.46181, 9.804772, 10.345064], [4.280007, 1.06244, -0.020481], [4.293265, 1.056536, 2.944451], [4.291152, 1.06268, 5.903], [4.274624, 1.040842, 8.863936], [-1.469747, 10.620086, 2.943569], [-1.473246, 10.614546, 5.903], [-1.477522, 10.600023, 8.863876], [-0.029475, 4.76141, 1.466374], [-0.025199, 4.775933, 4.42725], [-0.0217, 4.781473, 7.386682], [2.826577, 6.879455, 1.466314], [2.843104, 6.901293, 4.42725], [2.845218, 6.895149, 7.385799], [2.83196, 6.901053, 10.350732], [0.126856, 1.954668, 11.876005], [0.141374, 1.946877, 14.940475], [0.139707, 1.964598, 18.01852], [2.706495, 2.014697, 11.875424], [2.70448, 2.01182, 14.940475], [2.703818, 2.016077, 18.01682], [2.711695, 2.053322, 0.019107], [0.018492, 5.796156, 11.883648], [0.015856, 5.795228, 14.940475], [0.007039, 5.785949, 18.015962], [2.80428, 5.888551, 11.880491], [2.802049, 5.881998, 14.940475], [2.797662, 5.87123, 18.004385], [2.795845, 5.825132, -0.038528], [0.122639, 9.664226, 11.824195], [0.113426, 9.665405, 14.940475], [0.116198, 9.663278, 18.013177], [2.643247, 9.731448, 11.817683], [2.676532, 9.730349, 14.940475], [2.676888, 9.730279, 18.012666], [2.655215, 9.739728, 0.02771], [4.243892, -0.013481, 10.368778], [4.245709, 0.032617, 13.413306], [4.250096, 0.043384, 16.477216], [4.252327, 0.049938, 19.537199], [1.564245, 3.824665, 13.404513], [1.561473, 3.826792, 16.477216], [1.570686, 3.825613, 19.593496], [4.103262, 3.901115, 10.30254], [4.124935, 3.891666, 13.405025], [4.124579, 3.891736, 16.477216], [4.091294, 3.892835, 19.600008], [-1.30834, 7.803211, 13.39917], [-1.306673, 7.78549, 16.477216], [-1.321191, 7.793281, 19.541685], [1.263648, 7.891935, 10.311143], [1.255771, 7.85469, 13.40087], [1.256433, 7.850433, 16.477216], [1.258448, 7.85331, 19.542267], [-1.441008, 11.624562, 13.401729], [-1.432191, 11.633841, 16.477216], [-1.429555, 11.634769, 19.534043], [2.951026, 3.976806, 11.862968], [2.944127, 3.973445, 14.940475], [2.949863, 3.968361, 18.024701], [-0.125882, 7.703331, 11.859208], [-0.126221, 7.703781, 14.940475], [-0.126531, 7.70147, 18.015957], [-0.12908, 7.704039, -0.018578], [1.318967, 1.865426, 10.348829], [1.321516, 1.862857, 13.401734], [1.321826, 1.865168, 16.477216], [1.322165, 1.864718, 19.558482], [1.501816, 9.806974, 13.39299], [1.49608, 9.812058, 16.477216], [1.502979, 9.815419, 19.554722], [4.271522, 1.028477, 11.875321], [4.277087, 1.045911, 14.940475], [4.2797, 1.051252, 18.006469], [-1.473512, 10.605095, 11.875754], [-1.459182, 10.631315, 14.940475], [-1.456127, 10.624033, 18.006583], [-1.468301, 10.630108, -0.020563], [-0.020254, 4.791495, 10.350813], [-0.00808, 4.78542, 13.411107], [-0.011134, 4.792702, 16.477216], [-0.025465, 4.766482, 19.541936], [2.831653, 6.889865, 13.411222], [2.82904, 6.884524, 16.477216], [2.823475, 6.86709, 19.54237]]}}, "run_times": ["r²SCAN relaxation of a strained layer in the DFT code (20 atoms): 23 s on 16 vCPUs (AMD EPYC).", "r²SCAN bands and permittivity of a strained layer in the DFT code (20 atoms): 113 s on 16 vCPUs (Intel Xeon).", "r²SCAN, HSE06, dielectric-dependent hybrid and spin–orbit levels of a strained layer in the DFT code (20 atoms): 43 s on 16 vCPUs (AMD EPYC).", "r²SCAN relaxation of a strained layer in the DFT code (20 atoms): 25 s on 16 vCPUs (AMD EPYC).", "r²SCAN bands and permittivity of a strained layer in the DFT code (20 atoms): 311 s on 16 vCPUs (AMD EPYC).", "r²SCAN, HSE06, dielectric-dependent hybrid and spin–orbit levels of a strained layer in the DFT code (20 atoms): 132 s on 16 vCPUs (AMD EPYC).", "r²SCAN relaxation of the superlattice (140 atoms): 97 s on 16 vCPUs (AMD EPYC)."]}